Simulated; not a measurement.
{"material": "HfO2 with Sc on 12.5% of the cation sites and compensating vacancies on 3.12% of the O sites, as a (001) film at -2% biaxial strain", "series": ["HfO2 with 2n Sc on cation sites and n anion vacancies, in a cell of 32 formula units, as a (001) film at -2% strain: the number n changes", "Fluorite oxides with 4 Sc on cation sites and 2 anion vacancies, in a cell of 32 formula units, as a (001) film at -2% strain: the host changes", "HfO2 with 4 X on cation sites and 2 anion vacancies, in a cell of 32 formula units, as a (001) film at -2% strain: the element X changes", "HfO2 with 4 Sc on cation sites and 2 anion vacancies, in a cell of 32 formula units, as a (001) film: the strain changes"], "method": "Plane-wave PAW DFT in our DFT code, with static nuclei, in a neutral periodic cell of 32 formula units, Hf28Sc4O62. Structures were searched with the learned potential PET-MAD, which also proposed the steps, and relaxed on r²SCAN+rVV10's forces at the k-point (¼, ¼, ¼). Values in r²SCAN, PBEsol and LDA are each relaxed again in that functional, on its own lattice, and HSE06's are single points on the r²SCAN+rVV10 structures. Energies, gaps and charges are taken on four k-points that include Γ, after a search for lower electronic states, which also tries spin in the main method, and in the others if the gap is narrow. A gap is between the last filled and the first empty level there, a defect's included. The smooth cutoff is centred at 570 eV, or 510 eV in HSE06. The film is a bulk cell with no surfaces, whose plane is held at this strain from the same composition's stress-free polar phase (positive is tensile). It can stretch and shear out of that plane. The polar phase's long axis is a, its polar and spacer layers alternate along b, and its polar axis is c. Space groups are those of the pure oxides. Each phase was tested for a plateau by relaxing its atoms further, towards 0.001 eV/Å, and then its cell if they moved, and any fall of over 0.5 meV per formula unit was kept. The cations are in one fixed quasi-random arrangement. VASP 6.6.1 repeated the r²SCAN+rVV10 points at (¼, ¼, ¼) and 600 eV. Coordinations are Hoppe's effective ones, with their weighted bond lengths. PET-MAD tried each compensating vacancy or guest anion on each site in turn, separately in each stress-free phase. With several such vacancies that reaches only a few of their arrangements, so a phase's lowest one may lie several to tens of meV per formula unit under the one that is given. The search for the tetragonal phase leans against forms in which Hf and Zr lose their eighth bond, and of two searches for a sevenfold phase, one that keeps it whole is preferred to one that half collapses. Each rival phase is clamped to the same plane, in the lowest of the orientations that fit it best. The polar phase has the film's named orientation, and is listed again in its own lowest one, which is the fair match for its rivals. Lattices are in the first one's axes. The orientations that are tried follow the pure phase's shape and symmetry, so with dopants or vacancies an untried one can lie lower. The other methods keep the main one's orientations, which needn't be their lowest, as the functionals differ in how far they favour a denser one. A phase that wasn't found may last in an orientation that fits less well. Two cells' levels are lined up by the mean electrostatic potential at their O atoms. There is no vibrational, surface or interface energy.", "known_errors": ["The checks against measurements give mean differences, for r²SCAN+rVV10 unless another method is named. Our marks were set beforehand. A value's is in brackets, and changes between compositions or stresses have to be within 50% of their size, with 80% going the right way.", "The polar phase's lattice constants, against measured ones of HfO2 with Ce, Y or Zr and of ZrO2: 0.6% off on 16 values (mark 1%). This met our marks.", "The HSE06 gap, against a film of Hf0.5Zr0.5O2: 6% too high on 1 value (mark 10%). This met our marks.", "The tetragonal phase's energy over the monoclinic's at 0 K, against the heats of that change in hot HfO2 and ZrO2: 28% too high on 2 values (mark 30%); the change is 98% off. This missed our marks.", "Whether the dopants with which one lab found a high remanent polarisation (Y, La, Sr, Ba, Nd, Sm and Er) favour polar over monoclinic HfO2, at 6.25%, more than those with a low one (Al, Ga, In, Mg, Co and Ni): 42 of 42 pairs go the right way. This met our marks. The order within either group wasn't tested.", "Which way HfO2's phases move with more Y, Sr, Ba, Mg or Ce, against experiment: 5 of 6 go the right way. This met our marks. The wrong one is Mg's.", "Other dopants weren't checked, nor the effects of vacancies or strain.", "VASP's r²SCAN+rVV10 differs by 6% on 23 energies (of 36 meV per formula unit on average).", "In undoped crystals, on 33 energies (of 47 meV per formula unit on average), the differences from the RPA are 6% for r²SCAN+rVV10, 33% for r²SCAN, 13% for PBEsol, 35% for LDA and 50% for HSE06.", "A doped cell's stress-free phases are searched twice, the second time harder. So a lower form may remain.", "Another quasi-random arrangement of the dopants changed 84 energies between phases by 24% on average, and 28 meV per formula unit at most."], "energy_over_the_polar_phase_meV_per_formula_unit": {"monoclinic (P2₁/c)": {"r²SCAN+rVV10": -25.7, "r²SCAN": -41.9, "PBEsol": -40.0, "LDA": -28.1, "HSE06": -46.4, "r²SCAN+rVV10 in VASP": -24.2, "methods_agree_on_the_sign": "yes"}, "antipolar orthorhombic (Pbca)": {"r²SCAN+rVV10": -44.1, "r²SCAN": -41.3, "PBEsol": -38.2, "LDA": -38.3, "HSE06": -46.7, "r²SCAN+rVV10 in VASP": -41.4, "methods_agree_on_the_sign": "yes"}, "tetragonal (P4₂/nmc)": {"r²SCAN+rVV10": 0.4, "r²SCAN": 5.0, "PBEsol": -1.4, "LDA": -12.5, "HSE06": -6.9, "r²SCAN+rVV10 in VASP": -0.2, "methods_agree_on_the_sign": "no"}, "best-oriented polar": {"r²SCAN+rVV10": -24.9, "r²SCAN": -24.2, "PBEsol": -23.7, "LDA": -24.8, "HSE06": -32.5, "r²SCAN+rVV10 in VASP": -23.1, "methods_agree_on_the_sign": "yes"}}, "lowest_of_these": {"r²SCAN+rVV10": "antipolar", "r²SCAN": "monoclinic or antipolar (within 2 meV)", "PBEsol": "monoclinic or antipolar (within 2 meV)", "LDA": "antipolar", "HSE06": "antipolar or monoclinic (within 2 meV)", "r²SCAN+rVV10 in VASP": "antipolar"}, "changes": {"from": "HfO2 with Sc on 12.5% of the cation sites and compensating vacancies on 3.12% of the O sites, as a (001) film at 0% biaxial strain", "the monoclinic (P2₁/c) phase's energy over that of the polar phase in the film's named orientation, in meV per formula unit": {"r²SCAN+rVV10": 7.9, "r²SCAN": 6.7, "PBEsol": 8.4, "LDA": 10.1, "HSE06": 7.5, "methods_agree_on_the_sign": "yes"}, "the antipolar orthorhombic (Pbca) phase's energy over that of the polar phase in the film's named orientation, in meV per formula unit": {"r²SCAN+rVV10": -34.8, "r²SCAN": -33.7, "PBEsol": -32.9, "LDA": -34.4, "HSE06": -41.3, "methods_agree_on_the_sign": "yes"}, "the tetragonal (P4₂/nmc) phase's energy over that of the polar phase in the film's named orientation, in meV per formula unit": {"methods_agree_on_the_sign": "yes", "note": "In the other case the tetragonal cell has lost many of its eighth bonds."}, "the best-oriented polar phase's energy over that of the polar phase in the film's named orientation, in meV per formula unit": {"r²SCAN+rVV10": -24.9, "r²SCAN": -24.2, "PBEsol": -23.7, "LDA": -24.8, "HSE06": -32.5, "methods_agree_on_the_sign": "yes"}, "the polar phase's gap, in eV": {"r²SCAN+rVV10": -0.07, "r²SCAN": -0.06, "PBEsol": -0.06, "LDA": -0.07, "HSE06": -0.04, "methods_agree_on_the_sign": "yes"}, "the polar phase's last filled and first empty levels, in eV": {"HSE06": [0.08, 0.03]}}, "phases": {"polar orthorhombic (Pca2₁)": {"search": "PET-MAD relaxed 17 starts, of which 17 kept this phase, and r²SCAN+rVV10 refined 1.", "r²SCAN+rVV10": {"a_b_c_A": [5.1, 4.929, 5.122], "angles_deg": [89.3, 89.8, 90.0], "volume_per_cation_site_A3": 32.19, "by_element": {"Sc": {"coordination": 6.2, "bond_A": 2.109, "bader_charge_e": 2.11}, "Hf": {"coordination": 6.7, "bond_A": 2.109, "bader_charge_e": 2.72}, "O": {"coordination": 3.4, "bond_A": 2.109, "bader_charge_e": -1.36}}, "mean_anion_shifts_from_fluorite_A": {"tetragonal_along_a": 0.291, "polar_along_c": 0.248, "antipolar_along_c": 0.249}, "mean_stress_in_the_plane_GPa": -9.9, "rms_shift_from_the_pure_phase_A": 0.2}, "r²SCAN": {"a_b_c_A": [5.116, 4.94, 5.135], "angles_deg": [89.3, 89.8, 90.0]}, "PBEsol": {"a_b_c_A": [5.098, 4.927, 5.121], "angles_deg": [89.3, 89.8, 90.0]}, "LDA": {"a_b_c_A": [5.051, 4.887, 5.079], "angles_deg": [89.3, 89.8, 90.0]}, "gap_eV": {"r²SCAN+rVV10": 4.26, "r²SCAN": 4.32, "PBEsol": 3.78, "LDA": 3.75, "HSE06": 5.4}, "lowest_sites_found": [{"what": "anion vacancy", "bonded_sites": ["Hf", "Hf", "Sc"], "nearest_dopant_A": 2.1, "nearest_vacancy_A": 3.0}, {"what": "anion vacancy", "bonded_sites": ["Hf", "Hf", "Sc"], "nearest_dopant_A": 2.1, "nearest_vacancy_A": 3.0}]}, "monoclinic (P2₁/c)": {"search": "PET-MAD relaxed 20 starts, of which 20 kept this phase, and r²SCAN+rVV10 refined 4.", "r²SCAN+rVV10": {"a_b_c_A": [5.1, 4.929, 5.345], "angles_deg": [98.1, 90.0, 90.0], "volume_per_cation_site_A3": 33.25, "by_element": {"Sc": {"coordination": 6.1, "bond_A": 2.098, "bader_charge_e": 2.1}, "Hf": {"coordination": 6.5, "bond_A": 2.1, "bader_charge_e": 2.71}, "O": {"coordination": 3.4, "bond_A": 2.1, "bader_charge_e": -1.36}}, "mean_stress_in_the_plane_GPa": -10.1}, "r²SCAN": {"a_b_c_A": [5.116, 4.94, 5.369], "angles_deg": [98.2, 90.0, 90.0]}, "PBEsol": {"a_b_c_A": [5.098, 4.927, 5.351], "angles_deg": [98.4, 90.1, 90.0]}, "LDA": {"a_b_c_A": [5.051, 4.887, 5.305], "angles_deg": [98.5, 90.1, 90.0]}, "gap_eV": {"r²SCAN+rVV10": 4.02, "r²SCAN": 4.07, "PBEsol": 3.6, "LDA": 3.54, "HSE06": 5.17}, "last_filled_and_first_empty_levels'_shifts_from_the_polar_phase_eV": {"HSE06": [-0.13, -0.35]}, "lowest_sites_found": [{"what": "anion vacancy", "bonded_sites": ["Hf", "Hf", "Sc"], "nearest_dopant_A": 2.0, "nearest_vacancy_A": 3.9}, {"what": "anion vacancy", "bonded_sites": ["Hf", "Hf", "Sc"], "nearest_dopant_A": 2.0, "nearest_vacancy_A": 3.9}]}, "antipolar orthorhombic (Pbca)": {"search": "PET-MAD relaxed 18 starts, of which 18 kept this phase, and r²SCAN+rVV10 refined 1.", "r²SCAN+rVV10": {"a_b_c_A": [5.1, 4.929, 5.224], "angles_deg": [89.6, 90.4, 90.0], "volume_per_cation_site_A3": 32.83, "by_element": {"Sc": {"coordination": 6.3, "bond_A": 2.137, "bader_charge_e": 2.13}, "Hf": {"coordination": 6.6, "bond_A": 2.119, "bader_charge_e": 2.72}, "O": {"coordination": 3.4, "bond_A": 2.121, "bader_charge_e": -1.36}}, "mean_stress_in_the_plane_GPa": -1.2}, "r²SCAN": {"a_b_c_A": [5.116, 4.94, 5.237], "angles_deg": [89.6, 90.4, 90.0]}, "PBEsol": {"a_b_c_A": [5.098, 4.927, 5.223], "angles_deg": [89.6, 90.4, 90.0]}, "LDA": {"a_b_c_A": [5.051, 4.887, 5.179], "angles_deg": [89.7, 90.3, 90.0]}, "gap_eV": {"r²SCAN+rVV10": 4.24, "r²SCAN": 4.29, "PBEsol": 3.74, "LDA": 3.7, "HSE06": 5.36}, "last_filled_and_first_empty_levels'_shifts_from_the_polar_phase_eV": {"HSE06": [-0.16, -0.2]}, "lowest_sites_found": [{"what": "anion vacancy", "bonded_sites": ["Hf", "Hf", "Hf", "Sc"], "nearest_dopant_A": 2.2, "nearest_vacancy_A": 2.8}, {"what": "anion vacancy", "bonded_sites": ["Hf", "Hf", "Sc"], "nearest_dopant_A": 2.0, "nearest_vacancy_A": 2.8}]}, "tetragonal (P4₂/nmc)": {"search": "PET-MAD relaxed 18 starts, of which 18 kept this phase, and r²SCAN+rVV10 refined 2.", "r²SCAN+rVV10": {"a_b_c_A": [5.1, 4.929, 5.153], "angles_deg": [89.5, 89.3, 90.0], "volume_per_cation_site_A3": 32.38, "by_element": {"Sc": {"coordination": 5.8, "bond_A": 2.114, "bader_charge_e": 2.11}, "Hf": {"coordination": 6.8, "bond_A": 2.133, "bader_charge_e": 2.73}, "O": {"coordination": 3.5, "bond_A": 2.132, "bader_charge_e": -1.37}}, "mean_stress_in_the_plane_GPa": -4.4, "rms_shift_from_the_pure_phase_A": 0.22, "share_of_Hf_and_Zr_with_eight_bonds_of_those_that_vacancies_allow": 0.71}, "r²SCAN": {"a_b_c_A": [5.116, 4.94, 5.178], "angles_deg": [89.5, 89.3, 90.0]}, "PBEsol": {"a_b_c_A": [5.098, 4.927, 5.15], "angles_deg": [89.5, 89.3, 90.0]}, "LDA": {"a_b_c_A": [5.051, 4.887, 5.089], "angles_deg": [89.5, 89.3, 90.0]}, "gap_eV": {"r²SCAN+rVV10": 4.75, "r²SCAN": 4.76, "PBEsol": 4.27, "LDA": 4.27, "HSE06": 5.97}, "last_filled_and_first_empty_levels'_shifts_from_the_polar_phase_eV": {"HSE06": [-0.09, 0.48]}, "lowest_sites_found": [{"what": "anion vacancy", "bonded_sites": ["Hf", "Hf", "Hf", "Sc"], "nearest_dopant_A": 2.0, "nearest_vacancy_A": 5.6}, {"what": "anion vacancy", "bonded_sites": ["Hf", "Hf", "Sc", "Sc"], "nearest_dopant_A": 2.0, "nearest_vacancy_A": 5.6}]}, "non-polar orthorhombic (Pbcn)": {"search": "PET-MAD relaxed 1 start, of which 0 kept this phase, and r²SCAN+rVV10 refined 1.", "not_found": "In r²SCAN+rVV10 it relaxed to a structure nearer to the polar phase. It ended 0.11 Å rms from the pure polar phase, with 0 atoms over 0.7 Å from its sites, and 8% of the way to another variant of it. That end lies at -36.2 meV per formula unit from the polar phase."}, "best-oriented polar": {"search": "PET-MAD relaxed 18 starts, of which 18 kept this phase, and r²SCAN+rVV10 refined 2.", "r²SCAN+rVV10": {"a_b_c_A": [5.1, 4.929, 5.233], "angles_deg": [90.1, 89.9, 90.0], "volume_per_cation_site_A3": 32.89, "by_element": {"Sc": {"coordination": 6.0, "bond_A": 2.12, "bader_charge_e": 2.12}, "Hf": {"coordination": 6.6, "bond_A": 2.121, "bader_charge_e": 2.72}, "O": {"coordination": 3.4, "bond_A": 2.12, "bader_charge_e": -1.36}}, "mean_stress_in_the_plane_GPa": -2.1}, "r²SCAN": {"a_b_c_A": [5.116, 4.94, 5.248], "angles_deg": [90.1, 90.0, 90.0]}, "PBEsol": {"a_b_c_A": [5.098, 4.927, 5.23], "angles_deg": [90.1, 90.0, 90.0]}, "LDA": {"a_b_c_A": [5.051, 4.887, 5.183], "angles_deg": [90.1, 89.9, 90.0]}, "gap_eV": {"r²SCAN+rVV10": 4.3, "r²SCAN": 4.36, "PBEsol": 3.81, "LDA": 3.79, "HSE06": 5.41}, "last_filled_and_first_empty_levels'_shifts_from_the_polar_phase_eV": {"HSE06": [-0.1, -0.09]}}}, "r²SCAN+rVV10_structure_of_the_polar_phase": {"cell_A": [[10.201, 0.0, 0.0], [0.0, 9.858, 0.0], [0.038, 0.123, 10.244]], "fractional_positions": {"Sc": "0.0003 0.0123 0.0137; 0.2311 0.5082 0.2479; 0.5168 0.5136 0.5027; 0.4918 0.7322 0.7477", "Hf": "0.0189 0.0094 0.4998; 0.9846 0.2439 0.2503; 0.9817 0.2352 0.7529; 0.0168 0.5069 0.9982; 0.0154 0.5074 0.4990; 0.9843 0.7404 0.2439; 0.9840 0.7409 0.7453; 0.2375 0.0112 0.2469; 0.2387 0.0183 0.7541; 0.2659 0.2468 0.0082; 0.2661 0.2442 0.5002; 0.2346 0.5115 0.7441; 0.2694 0.7239 0.9928; 0.2618 0.7276 0.4801; 0.5127 0.0166 0.0179; 0.5156 0.0082 0.4976; 0.4825 0.2527 0.2599; 0.4840 0.2430 0.7538; 0.5211 0.5078 0.9979; 0.4874 0.7370 0.2466; 0.7366 0.0111 0.2551; 0.7245 0.0072 0.7508; 0.7658 0.2405 0.0005; 0.7657 0.2423 0.5012; 0.7338 0.5106 0.2515; 0.7332 0.5097 0.7467; 0.7714 0.7409 0.9944; 0.7659 0.7385 0.4981", "O": "0.1309 0.1460 0.1278; 0.1214 0.1452 0.3739; 0.1265 0.1507 0.6250; 0.1199 0.1204 0.8785; 0.0640 0.4114 0.1759; 0.1840 0.4142 0.4366; 0.0636 0.4123 0.6853; 0.1854 0.4111 0.9259; 0.1303 0.6488 0.1169; 0.1162 0.6454 0.3684; 0.1304 0.6477 0.6183; 0.1215 0.6472 0.8688; 0.0822 0.9033 0.1730; 0.1852 0.9081 0.4243; 0.0907 0.9022 0.6768; 0.3838 0.1169 0.1370; 0.3680 0.1055 0.3795; 0.3769 0.0965 0.6298; 0.3667 0.1025 0.8894; 0.3164 0.3442 0.1800; 0.4345 0.3399 0.4367; 0.3147 0.3365 0.6839; 0.4379 0.3362 0.9348; 0.3837 0.6115 0.1176; 0.3691 0.6054 0.3643; 0.3737 0.6267 0.6222; 0.3772 0.5965 0.8742; 0.3402 0.8674 0.1187; 0.4259 0.8437 0.4185; 0.3217 0.8484 0.8345; 0.6291 0.1465 0.1262; 0.6209 0.1482 0.3765; 0.6273 0.1475 0.6272; 0.6148 0.1444 0.8799; 0.5659 0.4176 0.1809; 0.6846 0.4128 0.4309; 0.5626 0.4144 0.6895; 0.6893 0.4121 0.9311; 0.6341 0.6516 0.1218; 0.6219 0.6536 0.3705; 0.6341 0.6448 0.6220; 0.6226 0.6465 0.8740; 0.5701 0.9143 0.1906; 0.6847 0.9132 0.4349; 0.5550 0.9087 0.6754; 0.6569 0.8994 0.9296; 0.8786 0.1084 0.1315; 0.8709 0.1038 0.3794; 0.8803 0.0971 0.6286; 0.8586 0.1011 0.8769; 0.8133 0.3394 0.1824; 0.9353 0.3373 0.4313; 0.8159 0.3355 0.6820; 0.9400 0.3306 0.9340; 0.8807 0.6046 0.1222; 0.8705 0.6040 0.3732; 0.8815 0.6038 0.6233; 0.8722 0.6016 0.8724; 0.8222 0.8470 0.1704; 0.9349 0.8407 0.4265; 0.8166 0.8398 0.6827; 0.9430 0.8406 0.9248"}}, "run_times": ["one phase's search with PET-MAD, and its r²SCAN+rVV10 relaxations in our DFT code, 5 runs (94 atoms): 1,036 to 2,056 s each on 4 vCPUs (AMD EPYC).", "one phase's search with PET-MAD, and its r²SCAN+rVV10 relaxations in our DFT code, 5 runs (94 atoms): 1,780 to 3,344 s each on 8 vCPUs (AMD EPYC).", "tighter r²SCAN+rVV10 relaxations of the phases in our DFT code, 6 runs (94 atoms): 64 to 91 s each on 8 vCPUs (AMD EPYC 9755, Intel Xeon, Intel Xeon 6975P-C).", "one phase's r²SCAN+rVV10 relaxations in our DFT code as a clamped film, with starts and steps from PET-MAD, 6 runs (94 atoms): 143 to 530 s each on 8 vCPUs (AMD EPYC, AMD EPYC 9755, Intel Xeon).", "r²SCAN+rVV10 single points in our DFT code, with a search for lower electronic states and Bader charges (94 atoms): 2,785 s on 8 vCPUs (AMD EPYC 9755).", "the phases, bands and saddle relaxed again in r²SCAN, in our DFT code, with steps from PET-MAD (94 atoms): 2,060 s on 8 vCPUs (AMD EPYC 9755).", "tighter r²SCAN relaxations of the phases in our DFT code (94 atoms): 453 s on 8 vCPUs (AMD EPYC 9755).", "r²SCAN single points in our DFT code, with a search for lower electronic states (94 atoms): 994 s on 8 vCPUs (AMD EPYC 9755).", "the phases, bands and saddle relaxed again in PBEsol, in our DFT code, with steps from PET-MAD (94 atoms): 1,331 s on 8 vCPUs (AMD EPYC 9755).", "tighter PBEsol relaxations of the phases in our DFT code (94 atoms): 249 s on 8 vCPUs (AMD EPYC 9755).", "PBEsol single points in our DFT code, with a search for lower electronic states (94 atoms): 220 s on 8 vCPUs (AMD EPYC 9755).", "the phases, bands and saddle relaxed again in LDA, in our DFT code, with steps from PET-MAD (94 atoms): 2,232 s on 8 vCPUs (AMD EPYC 9755).", "tighter LDA relaxations of the phases in our DFT code (94 atoms): 248 s on 8 vCPUs (AMD EPYC 9755).", "LDA single points in our DFT code, with a search for lower electronic states (94 atoms): 208 s on 8 vCPUs (AMD EPYC 9755).", "HSE06 single points in our DFT code, with a search for lower electronic states (94 atoms): 81 s on one H100."]}